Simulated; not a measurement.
{"formula": "Cs3AsS4", "space_group": "Pnma", "property": "point defect", "of": {"defect": "Cs vacancy", "site": ["Cs", "4c", 0.1577, 0.25, 0.0938]}, "method": {"name": "HSE06 supercell at one k-point, with the atoms held where r²SCAN+rVV10 left them after a search in PBEsol, and corrected for its size", "program": "VASP 6.6.1, with our DFT code for the band gap and the permittivities, and pydefect 0.10.1 for the correction", "known_error": "This sort of defect wasn't checked systematically, but donors' levels deeper than 0.1 eV were 0.3 eV from measured ones on average, and anion vacancies' 0.5 eV; it binds localised holes less deeply than our study in r²SCAN, by up to 2 eV in the widest gaps."}, "notes": ["The remaining notes are on the crystal's structure and ground state.", "The gap in r²SCAN+rVV10 is typically 20 to 30% too narrow, by our tests."], "caution": "Some of these results are doubtful; see the notes after them.", "structure": {"cell": {"a": 9.691, "b": 11.579, "c": 9.68}, "sites": [["Cs", "4c", 0.1577, 0.25, 0.0938], ["Cs", "8d", 0.0373, 0.5391, 0.2956], ["As", "4c", 0.2255, 0.25, 0.522], ["S", "4c", 0.018, 0.25, 0.4343], ["S", "4c", 0.2129, 0.25, 0.746], ["S", "8d", 0.1682, 0.5948, 0.9551]], "relaxed_in": "r²SCAN+rVV10", "starting_structure": "a calculated one from the Alexandria database"}, "values": {"host_band_gap_eV": 3.47, "stable_charges": [0, -1], "further_charges_may_be_stable": true, "transition_levels": [{"charges": "0/-1", "above_valence_band_eV": null, "below_conduction_band_eV": null}]}, "ground_state": {"method": "r²SCAN+rVV10", "program": "our DFT code", "energy_above_hull_meV_per_atom": 0, "magnetic_order": "none"}, "notes_on_the_results": {"notes": ["Charges from +1 to −1 were calculated, in a supercell of 64 atoms whose images lie 13.7 Å apart. There, at one mean-value k-point, away from Γ, VASP relaxed six defect structures with PBEsol, and then, with r²SCAN+rVV10, the best at each charge that the defect held. A relaxation stops, often at its first step in the second functional, once it is predicted to gain under 4 meV more in the first or 8 meV in the second, and that gain is counted. One that runs out of steps may have up to 50 meV left. The size correction (after Kumagai and Oba) uses a static permittivity of 6.5 to 8.5 by axis. Of two sites it is on the one that is lowest at a charge of −1, by 0.15 eV in PBEsol. Its other charges were started only there, and on another site its levels may differ.", "VASP then ran HSE06 on two of the defect's structures and on the perfect cell, with the atoms held. Those are the states that were stable in r²SCAN or might become so, and the hybrid hasn't tested any other charge. The valence-band top is the perfect cell's highest level, moved by r²SCAN's step from its k-point to the true top, and the gap of 3.5 eV is HSE06's by our DFT code.", "As the Fermi level rises through the gap, the defect's charge goes from 0 to −1. (0/−1) isn't settled: at a charge of 0, the study in r²SCAN, with self-interaction taken out, traps its hole, and the hybrid binds it less than that study does, and by under 0.6 eV if at all, on a structure from that study. It isn't known whether the defect can turn positive.", "Counting from the valence-band top, the study from r²SCAN+rVV10's energies, in the same gap, has (0/−1) at 1.09 eV. That study's energy at a charge of 0 isn't plain r²SCAN's, whose self-interaction tends to spread a carrier. The trapped hole's energy is taken from its orbital, as calculated in the same structure without that carrier.", "At a charge of −1, its 5 nearest S (at first 3.41 to 3.66 Å away) move by up to 0.2 Å outwards, and its 2 nearest Cs (at first 4.05 Å away) move about 0.4 Å inwards.", "With self-interaction taken out, the study in r²SCAN traps a hole 1.09 eV from the valence-band top, at a charge of 0. Methods can differ by half an eV or more on such a carrier, even on one structure.", "These further numbers aren't settled. A state at a charge of 0 isn't counted, since a carrier is bound less than in r²SCAN with its self-interaction taken out. If it is counted, then by HSE06's own states, at 0 and −1, (0/−1) lies 0.51 eV above the valence-band top.", "No starting structure put a second hole into the first one's distortion, so a state with two may lie lower than any here, which would deepen its level or add one.", "HSE06 often makes so wide a gap too narrow, by a few tenths of an eV or, in the widest, by over 2 eV, so levels may lie further from one edge or both than is given, and one just inside the true gap may be missed."]}, "run_times": {"this_property": ["Our DFT code, r²SCAN single point (32 atoms, 8 k-points): 21 s on 4 vCPUs (Intel Xeon).", "Our DFT code, r²SCAN single point (32 atoms, 36 k-points): 8 s on 16 vCPUs (AMD EPYC).", "Our DFT code, r²SCAN single point with band energies, 3 runs (32 atoms): from 9 s (3×3×3 k-mesh, bands at 4 k-points) to 41 s (8 k-points, bands at 46 k-points) on 16 vCPUs, summing to 64 s.", "Our DFT code, HSE06 single point (32 atoms, 4 k-points): 92 s on 32 vCPUs (Intel Xeon).", "Our DFT code, r²SCAN DFPT Γ-point phonons, permittivity and Born charges with their ground state (32 atoms, 3×3×3 k-mesh, further k-points of its own for the field's response): 3.9 min on 16 vCPUs (Intel Xeon).", "pydefect, finite-size charge corrections, 17 runs: 2 to 4 s each on 4 vCPUs, summing to 44 s.", "Its runs, timed or not, include those on the perfect crystal, and the semilocal search for the defect's structures."]}}